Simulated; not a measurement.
{"formula": "Ru2Ge3", "space_group": "Pbcn", "property": "point defect", "of": {"defect": "B on Ge's site", "site": ["Ge", "8d", 0.1749, 0.0666, 0.5878]}, "method": {"name": "r²SCAN supercell at one k-point, searched from several starting structures in PBEsol, corrected for its size, and set against HSE06's band edges, with the energies of the states that are stable or nearly so from a larger supercell of 160 atoms", "program": "VASP 6.6.1, with our DFT code for the band edges and the permittivity, and pydefect 0.10.1 for the correction", "known_error": "Twenty-four acceptors' levels were 0.26 eV from measured ones on average, and mostly too deep; formation energies were 0.5 eV off for Schottky and Frenkel pairs, nearly all in halides, and a like calculation of neutral oxygen vacancies was 0.8 eV off; those tests had no larger supercell, with which 21 acceptors' error fell from 0.22 to 0.16 eV."}, "notes": ["This method can miss carriers that trap themselves on low-spin Co in its oxides, so it may miss one on Ru here, and a shallow level may in truth be deep.", "Only the nearest neighbours are listed, so longer bonds may be left out. An element's sites are numbered in the order in which the structure lists them.", "The remaining notes are on the crystal's structure and ground state.", "In an intermetallic compound, boride, carbide or silicide of a transition metal, the gap in r²SCAN can be too wide as well as too narrow."], "values": {"host_band_gap_eV": 0.87, "stable_charges": [0, -1], "transition_levels": [{"charges": "0/-1", "above_valence_band_eV": 0.0, "below_conduction_band_eV": 0.87, "kind": "shallow acceptor"}], "formation_energy_with_fermi_level_at_valence_band_top_eV": {"0": 1.66, "-1": 1.66}, "formation_energy_with_fermi_level_in_mid_gap_eV": 1.22, "growth_for_these_energies": {"favours_the_defect": "most", "chemical_potentials_from_elements_at_0_K_eV": {"B": -0.36, "Ge": -0.31}, "in_equilibrium_with": ["solid Ru₂B₃ from the Materials Project"]}}, "structure": {"cell": {"a": 11.462, "b": 9.248, "c": 5.726}, "sites": [["Ru", "4c", 0, 0.0434, 0.25], ["Ru", "4c", 0, 0.5741, 0.25], ["Ru", "8d", 0.2462, 0.1877, 0.2414], ["Ge", "8d", 0.074, 0.2158, 0.9591], ["Ge", "8d", 0.1344, 0.3989, 0.4025], ["Ge", "8d", 0.1749, 0.0666, 0.5878]], "relaxed_in": "r²SCAN", "starting_structure": "a calculated one from the Materials Project"}, "ground_state": {"method": "r²SCAN", "program": "our DFT code", "energy_above_hull_meV_per_atom": 0, "magnetic_order": "none"}, "notes_on_the_results": {"notes": ["Charges from +1 to −1 were calculated, in a supercell of 80 atoms whose images lie 10.9 Å apart. There, at one mean-value k-point, away from Γ, VASP relaxed 53 defect structures with PBEsol, and then, with r²SCAN, the best at each charge that the defect held. A relaxation stops, often at its first step in the second functional, once it is predicted to gain under 4 meV more in the first or 8 meV in the second, and that gain is counted. One that runs out of steps may have up to 50 meV left. The size correction (after Kumagai and Oba) uses a static permittivity of 57 to 106 by axis, from our DFT code's perturbation theory with r²SCAN. That functional gives this crystal a direct gap of only 0.53 eV, so the permittivity is a rough one, from a coarse k-mesh that avoids the points of high symmetry. Each of three sites of Ge had its own search through the charges. The numbers here are for the site Ge3, on which the defect costs least in r²SCAN, to within 0.05 eV, at a charge of −1.", "Aligned by the mean electrostatic potential, HSE06's valence-band top lies 0.12 eV below r²SCAN's, and its conduction-band bottom 0.21 eV above r²SCAN's, whose gap is 0.54 eV with the supercell's settings. Unless it is said below, a deep level stays put while those edges move, so its depth changes by that edge's shift.", "With r²SCAN, VASP also relaxed the states that are stable or nearly so in a larger supercell, of 160 atoms whose images lie 14.7 Å apart, and corrected them likewise. That changed their energies by −0.01 eV at −1. The results include those changes, while the structures and any other state's energy are the first cell's. Counting from the valence-band top, the first cell alone gave (0/−1) shallow, under 0.01 eV from the valence-band top by a hydrogen-like model.", "The level (0/−1) is shallow: no deeper state of its hole was found by a search that began in PBEsol, and a hydrogen-like model with a calculated band mass of 0.26 free-electron masses binds it by under 0.01 eV.", "At a charge of −1, it has 4 Ru at 2.18 to 2.54 Å and 4 Ge at 2.58 to 2.96 Å, where Ge had 5 Ru at 2.42 to 2.79 Å and 4 Ge at 2.79 to 2.95 Å (of which 1 Ru is now 2.98 Å away), and lies 0.3 Å off the site.", "The levels on the other sites are only for information, and are from r²SCAN's energies in the first supercell, counted from HSE06's valence-band top. On Ge2 it costs 0.25 eV more in mid-gap, and has (0/−1) shallow, under 0.01 eV from the valence-band top by a hydrogen-like model. On Ge1 it costs 0.27 eV more in mid-gap, and has (0/−1) shallow, under 0.01 eV from the valence-band top by a hydrogen-like model."]}, "run_times": {"this_property": ["Our DFT code, r²SCAN single point (40 atoms, 16 k-points): 32 s on 4 vCPUs (AMD EPYC).", "Our DFT code, HSE06 single point with band energies (40 atoms, 16 k-points, bands at 4 k-points): 6.2 min on 32 vCPUs (AMD EPYC).", "Our DFT code, r²SCAN single point with band energies (40 atoms, 32 k-points, bands at 4 k-points): 18 s on 16 vCPUs (AMD EPYC).", "Our DFT code, r²SCAN DFPT permittivity and Born charges with their ground state (40 atoms, 16 k-points): 25 min on 16 vCPUs (AMD EPYC).", "Our DFT code, r²SCAN DFPT Γ-point phonons with their ground state (40 atoms, 16 k-points): 6.5 h on 16 vCPUs (AMD EPYC).", "pydefect, finite-size charge corrections, 50 runs: 2 to 4 s each on 4 vCPUs, summing to 1.8 min.", "Its runs, timed or not, include those on the perfect crystal, and any on an element, but not those behind its hull of competing phases."]}}